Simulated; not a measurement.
{"formula": "KLi2Ga2Ge2", "space_group": "R-3m", "property": "optical response and colour of a metal", "method": {"name": "r²SCAN", "program": "dft", "known_error": "In our tests on 21 metals, its reflectance near 633 nm missed the measured one by 4 percentage points in the median, but by 19 to 28 in copper, TiN and AuAl₂, and in an earlier test by 38 in VN."}, "notes": ["The spectrum is that of independent particles, without local fields or spin–orbit coupling. The free electrons' damping isn't calculated, but taken as 0.1 eV. The transitions between bands are smeared by 0.1 eV, and their lifetimes, which would smooth peaks and dips, are left out.", "A reflectance is a flat surface's at normal incidence, and the colour is that of its mirror reflection in daylight. They and ε are means over polarisations. The film is free-standing and has that mean ε, and the sunlight is AM1.5G. The sphere is far smaller than the wavelength, and a value for a range is a mean over photon energy.", "The lowest plasmon is taken as the first energy at which ε₁ rises through zero with an ε₂ under 2, or under 5 if that zero is sharp. The strongest peak of energy loss can lie far higher. Over 8 eV ε₁ often grazes zero, so the plasmon can be many eV wide, and another zero could have counted. Its energy hasn't been tested against measurement."], "structure": {"cell": {"a": 4.243, "c": 27.686}, "sites": [["K", "3a", 0, 0, 0], ["Li", "6c", 0, 0, 0.1465], ["Ga", "6c", 0, 0, 0.447], ["Ge", "6c", 0, 0, 0.2456]], "relaxed_in": "r²SCAN", "starting_structure": "a guess, made by putting other elements into another crystal's structure, and relaxing or resizing it with learned potentials"}, "values": {"unscreened_plasma_energy_of_free_electrons_eV": 2.39, "least_unscreened_plasma_energy_over_polarisations_eV": 1.53, "polarisation_of_plasmon_and_onset": "across c", "lowest_plasmon_eV": 12.47, "interband_onset_eV": 0.4, "reflectance_percent": {"450 nm": 44, "550 nm": 44, "633 nm": 44, "650 nm": 44}, "permittivity_at_633_nm": {"ε1": 12, "ε2": 15}, "interband_ε2": {"0.5 eV": 1.1, "0.75 eV": 2.5, "1 eV": 4.8, "1.25 eV": 6.9, "1.5 eV": 12, "2 eV": 15, "3 eV": 14, "5 eV": 7.6}, "colour_CIELAB": {"L*": 72, "a*": 0, "b*": 0, "C*": 0}, "sunlight_absorbed_by_an_opaque_piece_percent": 59, "daylight_through_a_10_nm_film_percent": 27, "width_of_hyperbolic_range_eV": 0.0, "absorption_of_a_small_sphere_in_water_um2_per_um3": {"400 to 700 nm": 9.9, "700 to 1350 nm": 2.4}, "mean_interband_ε2_from_800_to_2500_nm": 5.5}, "ground_state": {"method": "r²SCAN", "program": "dft", "energy_above_hull_meV_per_atom": 2, "magnetic_order": "none"}, "notes_on_the_results": {"notes": ["The free electrons' plasma energy is 2.39 eV (2.7 across c and 1.5 along c). The plasmon is given for light polarised across c, where the crystal conducts best. That polarisation's ε₁ first rises through zero at 0.56 eV, but with an ε₂ of 6.4 that is too damped to count as a plasmon. The lowest zero that is sharp, or has little loss, is the plasmon at 12.47 eV.", "Up to 8 eV, the mean ε₂ of the transitions between bands has local peaks of 17 at 2.6 eV and 18 at 4.0 eV. For light polarised across c, the ε₂ of the transitions between bands first reaches 1 at 0.40 eV. A clear window, in which it stays under 1 just above the plasmon, is looked for only where the plasmon lies under 5 eV.", "At 633 nm, depending on the polarisation, it reflects 47% across c and 38% along c, a contrast of 10 points by the unrounded values.", "Between 0.5 and 5 eV, a small sphere of it in water absorbs with its most prominent peak at 0.53 eV, where its cross-section for each volume is 6.2 μm² per μm³ and ε is −2.9 + 6.8i for the polarisation that absorbs most. By 5 eV that cross-section has risen further, to 58. The sphere's plasmon needs ε₁ near −3.5 and a small ε₂.", "From 3.63 eV to 4.64 eV, ε₁ is negative for one polarisation and positive for another, and that is the widest of several such stretches. But to count as hyperbolic it has to be larger in size than ε₂ in both, and no such range is 0.05 eV wide. Within that stretch it comes nearest at 4.12 eV, where ε is −12 + 18i across c and 8.9 + 14i along c."]}, "run_times": {"this_property": ["r²SCAN single point with independent-particle optics (7 atoms, 400 k-points, 77 bands, k·p interpolation between the k-points): 46 s on 4 vCPUs (Intel Xeon)."]}}